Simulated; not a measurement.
{"formula": "SrTeS3", "space_group": "Pnma", "property": "orbital make-up of the electronic states", "method": {"name": "r²SCAN+rVV10, with Löwdin's projections of the states", "program": "our DFT code", "known_error": "In our tests on 61 crystals, our DFT code and VASP agreed within 0.05 eV on a centre and 1 point on a share nine times in ten, but another choice of orbitals often changes a share by 10 to 60% of itself, and typically moves a centre by 0.1 eV, or by 0.3 for an early metal's d and 0.7 for a metal's p."}, "notes": ["Our DFT code projects the states on free atoms' orbitals, made orthogonal by Löwdin's method, and our own script averages over energy, so counts and shares are approximate.", "A shell's centre is the mean energy of the middle 80% of its filled states, over all its element's atoms, and its marks are the means around their 10% and 90% points. Its count includes its share of the bonds, so a formally empty shell has one too.", "Energies are from the valence-band top, and states are counted down to −17 eV. A shell may have gaps between its marks, so its centre is a mean and needn't be a level. Weight in a distant band can pull a mark far out, and the centre too.", "The shares of the highest filled and the lowest empty state are means over any states that are degenerate with them. Those within 0.3 eV can differ, since a flatter band nearby can outweigh that state.", "The rest of the states lies in shells that aren't named, such as most elements' outer s, or in no orbital, as between the atoms. Most metals' empty p shells aren't projected on, so their neighbours' counts and shares take in part of that weight.", "The empty d shell of Sr is projected on for the shares, and not for the counts.", "The d shell of Sr is wide enough to take in part of the neighbours' states, so its weight in the filled states can be too high.", "These states are calculated without spin–orbit coupling, which would split Te 5p.", "The remaining notes are on the crystal's structure and ground state.", "The gap in r²SCAN+rVV10 is typically 20 to 30% too narrow, by our tests."], "caution": "The crystal's structure or ground state is in some doubt; see the notes after the results.", "structure": {"cell": {"a": 7.373, "b": 6.905, "c": 10.352}, "sites": [["Sr", "4c", 0.2346, 0.25, 0.0916], ["Te", "4c", 0.4615, 0.25, 0.7584], ["S", "4c", 0.1077, 0.25, 0.5396], ["S", "8d", 0.1153, 0.5147, 0.8414]], "relaxed_in": "r²SCAN+rVV10", "starting_structure": "a calculated one from the Open Quantum Materials Database"}, "values": {"filled_shells": {"Te 5s": {"electrons_per_atom": 1.8, "centre_eV": -11.72, "lower_mark_eV": -15.0, "upper_mark_eV": -4.2}, "Te 5p": {"electrons_per_atom": 3.2, "centre_eV": null, "lower_mark_eV": null, "upper_mark_eV": -1.9}, "S 3p": {"electrons_per_atom": 4.8, "centre_eV": -2.19, "lower_mark_eV": -5.0, "upper_mark_eV": -0.7}}, "shares_within_0.3_eV_of_the_valence_band_top_percent": {"S 3p": 81, "Te 5p": 7, "Te 5s": 6, "Sr 4d": 3, "the rest": 3}, "shares_within_0.3_eV_of_the_conduction_band_bottom_percent": {"Te 5p": 38, "S 3p": 31, "Sr 4d": 13, "Te 5s": 5, "the rest": 13}, "shares_of_the_highest_filled_state_percent": {"S 3p": 81, "Te 5s": 7, "Te 5p": 7, "Sr 4d": 3, "the rest": 2}, "shares_of_the_lowest_empty_state_percent": {"Te 5p": 36, "S 3p": 29, "Sr 4d": 16, "Te 5s": 7, "the rest": 13}}, "ground_state": {"method": "r²SCAN+rVV10", "program": "our DFT code", "energy_above_hull_meV_per_atom": 41, "magnetic_order": "none"}, "notes_on_the_results": {"notes": ["Part of Te 5p lies far down, among the s bands, which pull its lower mark down to −12.3 eV, and can pull its centre too, which comes out at −5.18 eV, so neither is given as a value.", "The remaining notes are on the crystal's structure and ground state.", "The crystal lies 41 meV per atom above another structure of this formula, one built by analogy with a form of SrSnS₃, in space group P2_12_12_1."]}, "run_times": {"this_property": ["Our DFT code, r²SCAN+rVV10 single point with density of states, 2 runs (20 atoms, 48 k-points, 384-point k-mesh for the density of states): 47 s each on 16 vCPUs (AMD EPYC).", "Of these, the runs added for the analysis of the shells (methods run: r²SCAN+rVV10) used 13 vCPU-minutes.", "Of these, the runs added for the analysis of the band edges (methods run: r²SCAN+rVV10) used 13 vCPU-minutes.", "A calculation may also rest on runs that weren't added for it."]}}